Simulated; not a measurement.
{"formula": "Fe4Rh3Pd", "space_group": "P4/mmm", "property": "orbital make-up of the electronic states", "method": {"name": "r²SCAN, with Löwdin's projections of the states", "program": "our DFT code", "known_error": "In our tests on 61 crystals, our DFT code and VASP agreed within 0.05 eV on a centre and 1 point on a share nine times in ten, but another choice of orbitals often changes a share by 10 to 60% of itself, and typically moves a centre by 0.1 eV, or by 0.3 for an early metal's d and 0.7 for a metal's p."}, "notes": ["Our DFT code projects the states on free atoms' orbitals, made orthogonal by Löwdin's method, and our own script averages over energy, so counts and shares are approximate.", "A shell's centre is the mean energy of the middle 80% of its filled states, over all its element's atoms, and its marks are the means around their 10% and 90% points. Its count includes its share of the bonds, so a formally empty shell has one too.", "Energies are from the Fermi level, and states are counted down to −12 eV. A shell may have gaps between its marks, so its centre is a mean and needn't be a level. Weight in a distant band can pull a mark far out, and the centre too.", "Densities of states are of both spins, and are converged to about 5%, except beside narrow peaks and in dips. Those at the Fermi level are averaged over about 0.1 eV, so beside a steep edge they take in its tail.", "The rest of the states lies in shells that aren't named, such as most elements' outer s, or in no orbital, as between the atoms. Most metals' empty p shells aren't projected on, so their neighbours' counts and shares take in part of that weight.", "The remaining notes are on the crystal's structure and ground state.", "r²SCAN puts the magnetic metals Cr, Fe and Co too low in energy beside many of their compounds, so one that has been made can seem unstable, most of all where that element is among its competing phases.", "r²SCAN can give a metal moments that are too large, or that the real one lacks, and can choose the wrong order."], "caution": "The crystal's structure or ground state is in some doubt; see the notes after the results.", "values": {"filled_shells": {"Fe 3d": {"electrons_per_atom": 6.4, "centre_eV": -3.83, "lower_mark_eV": -5.7, "upper_mark_eV": -1.3}, "Rh 4d": {"electrons_per_atom": 8.4, "centre_eV": -3.21, "lower_mark_eV": -5.5, "upper_mark_eV": -1.5}, "Pd 4d": {"electrons_per_atom": 9.4, "centre_eV": -3.74, "lower_mark_eV": -5.6, "upper_mark_eV": -1.7}}, "states_at_the_fermi_level_per_eV_per_atom": 0.73, "mean_states_per_eV_per_atom_in_ranges_from_the_fermi_level": {"−1.5 to 0 eV": 0.57, "−0.3 to 0 eV": 0.74, "0 to 0.3 eV": 0.8, "0 to 1.5 eV": 1.17}, "shares_at_the_fermi_level_percent": {"Fe 3d": 70, "Rh 4d": 12, "Pd 4d": 7, "the rest": 11}, "states_at_the_fermi_level_per_eV_per_atom_of_its_element": {"Fe 3d": 1.02, "Rh 4d": 0.23, "Pd 4d": 0.42}}, "structure": {"cell": {"a": 4.279, "c": 5.913}, "sites": [["Fe", "4i", 0, 0.5, 0.2479], ["Rh", "1a", 0, 0, 0], ["Rh", "1b", 0, 0, 0.5], ["Rh", "1c", 0.5, 0.5, 0], ["Pd", "1d", 0.5, 0.5, 0.5]], "relaxed_in": "r²SCAN", "starting_structure": "a calculated one from the Alexandria database"}, "ground_state": {"method": "r²SCAN", "program": "our DFT code", "energy_above_hull_meV_per_atom": 45, "magnetic_order": "ferromagnetic"}, "notes_on_the_results": {"notes": ["Within 1.5 eV of the Fermi level the density of states, per eV and atom and averaged over about 0.1 eV, is highest (1.42) at the lower end of that range. Within 1.5 eV of the Fermi level it is lowest (0.17) at −0.65 eV.", "The remaining notes are on the crystal's structure and ground state.", "The crystal's relaxation began in space group Pmma with 16 atoms in the primitive cell, and ended within 0.03 Å of the higher symmetry of space group P4/mmm.", "The ground state leaves out spin–orbit coupling, which is strong on Rh, and can change or remove the moments, and with them the order and any gap."]}, "run_times": {"this_property": ["Our DFT code, r²SCAN single point with density of states (16 atoms, 192 k-points, 1,320-point k-mesh for the density of states, spin-polarised): 3.4 min on 16 vCPUs (Intel Xeon)."]}}